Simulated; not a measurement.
{"subject": "A step of wet etching: the Si–C bond of Si(OH)₂F–CH₂SiH₃, attacked in water by H₃O⁺ (hydrolysis), with 3 further water molecules", "context": "The cluster is a free molecule that stands for one site of SiC or SiCO, with no lattice to hold it. The etchant is met in acid baths. Clusters and etchants are crossed systematically, so this needn't be a workable etch, and one step's rate isn't a film's etch rate.", "cluster_smiles": "O[Si:1](O)(F)[CH2:2][SiH3]", "etchant_smiles": "[OH3+:3]", "numbered_atoms": "1 is the centre, 2 leaves it, and 3 or an atom like it attacks. Protons on N, O, S and halogens are free to move, so the names are of the starting forms.", "total_charge": 1, "method": {"search": "A learned potential (OrbMol-v2), with a correction for the solvent that we fitted to DFT, searched at random for the complexes, intermediates and saddles, with protons passing directly or by way of the other molecules. It kept only paths on which the named etchant breaks the named bond, though a water may bind the centre too, and which leave the cluster's other bonds whole. So an attack by another of the molecules, on another bond or on a capping group may be faster. Most of that search ran on a quicker network that we taught to copy the potential, which then refined the lowest. All structures are closed shells, so no path by way of radicals, or of the solid's own electrons and holes, was searched.", "structures_and_vibrations": "B3LYP-D4 in PySCF, in a C-PCM continuum of water with SMD's radii (but at least 2 Å for metals), then converged the lowest candidates, followed each saddle downhill to both its ends by relaxations in short steps, and gave the vibrations, by differences of its forces. Its basis is def2-SVP on H to F, and def2-TZVP on heavier atoms without the main groups' f functions, with diffuse functions on N, chalcogens and halogens. Every structure, vibration and energy here is from DFT or beyond. ", "energies": "Final energies are single points by PySCF, in the def2-TZVPD basis with density fitting, in SMD's continuum of water at 25 °C, with SMD18's radii for Br and I and at least 2 Å for each metal. Elements past Kr have def2's scalar-relativistic core potentials, and there is no other relativity, no spin–orbit coupling and no counterpoise correction. The second continuum is C-PCM, with 1.2 times the van der Waals radii (1.32 Å for H, and at least 2.4 Å for metals) and no surface tensions. The values in a vacuum are on the same structures. There most ions with two or more negative charges don't bind their last electrons, which only the basis holds in. CCSD(T) is a composite estimate of its basis limit in a vacuum, with ωB97M-V's solvation energy added: Hartree–Fock in quadruple zeta, MP2's correlation extrapolated from triple and quadruple zeta (both by PySCF), and Psi4's DLPNO-CCSD(T) less its local MP2 in triple zeta, with its normal cut-offs, but for a tight one on pairs and looser ones on triples. The bases are jun-cc-pV(n+d)Z for H, B to F and Al to Cl, cc-pwCVnZ for the d block, and aug-cc-pwCVnZ less its highest diffuse shell for the heavier p block, with core potentials from Cu on. The d block's outer cores and the heavier p block's d shells are correlated, and other cores are frozen. On 14 small reactions of ours, the local approximation was 0.014 eV (0.6% of their mean size) from canonical CCSD(T) on average, and at most 0.04 eV (3%), and bound every complex a little too weakly.", "charges_and_bond_orders": "Charges, Wiberg's bond orders (both in intrinsic atomic orbitals) and frontier levels are ωB97M-V's in SMD. Atoms are numbered by their lines in that point's own structure, and angles are in degrees.", "free_energies": "A free energy adds to each method's energy the zero-point and thermal terms of a rigid rotor and harmonic oscillator, with Grimme's free-rotor entropy for soft modes, at 1 mol/L. Each state is the lowest arrangement that was found for it, with no symmetry number or entropy of conformers, so values are for one bond. Changes of conformer and of hydrogen bonds, the moves of protons away from an intermediate's centre or within the reactants' and products' complexes, and a metal's uptake of water are all taken to be fast.", "barriers_and_rates": "The barrier is the largest rise in free energy along the path, from the separate reactants, their complex, or any intermediate that is reached before that rise's top. B3LYP-D4, with estimated thermal terms, judges which minima off the path are so reached. But where such a minimum seemed deep enough to raise the barrier, and its way in lay within about 30 kJ/mol of that top, ωB97M-V at 25 °C settles it for all methods. Every method's barrier is along the path that is lowest by ωB97M-V, which needn't be its own lowest. Rates are Eyring's, with no tunnelling or recrossing. The continuum is that of pure water at 25 °C at every temperature, which is a rough stand-in for a hot or concentrated bath, and its own entropy is counted in the energy. Bringing molecules together costs a gas's entropy here, so a barrier from the separate reactants probably grows too fast with temperature, by roughly 15 kJ/mol in 100 K, and these rates give no reliable activation energy."}, "known_errors": "These calculations missed their check against measurements, in every method. On 31 measured rates of molecules in water, ωB97M-V's barriers are 13 kJ/mol (17%) off on average, which is over a hundredfold in rate. It orders 49 of 53 clearly different pairs of molecules' rates rightly, but its differences are about as far off as the measured ones are large. Against 19 etch rates of Si, Ge and their compounds, each taken as one site's barrier, it's 27 kJ/mol (30%) off, and orders only 16 of 21 clear pairs rightly, so it doesn't predict selectivities. Its 22 activation energies are 30 kJ/mol (51%) too low on average. No molecule tested an oxidation, fluoride's attack on Si, or any bond of Si or Ge but Si–O, and nothing tested HfO₂, ZrO₂, a low-k film or any III–V compound but AlN. H₃O⁺ has to stay beside the bond, and one of its own few waters attacks, so its barrier is probably higher than in a bath. Water's own path also runs in such a bath, so a barrier above water's doesn't mean that this etchant slows the step. In our own tests, three new searches in place of the one, with an earlier and less thorough way of following them up, moved 102 barriers by 4 kJ/mol (6%) on average, 13 of them by over 10, and by at most 26. Converging and vibrating the structures again in a triple-zeta basis on every atom moved 21 smaller cases' barriers by 1.2 kJ/mol (1.4%) on average, and by at most 4. The forces leave out the grid's response. Adding it, on a finer grid, moved 34 structures' free energies by 0.3 kJ/mol on average (0.4% of a typical barrier), and by at most 3.", "separate_reactants": {"about": "The zero of every level is the cluster alone at 1 mol/L, and the etchant together with its waters at 1 mol/L, each in the continuum.", "cluster": {"centre": "Si2", "centre's_charge": 1.91, "centre's_neighbours": [{"atoms": "Si2–C5", "group": "CH₂(Si), which leaves", "length_ang": 1.829, "bond_order": 0.81, "charge": -1.15}, {"atoms": "Si2–O1", "group": "OH", "length_ang": 1.635, "bond_order": 0.77, "charge": -0.91, "hydrogen_bonds_accepted": 0, "angle_from_the_leaving_atom": 110}, {"atoms": "Si2–O3", "group": "OH", "length_ang": 1.635, "bond_order": 0.77, "charge": -0.91, "hydrogen_bonds_accepted": 0, "angle_from_the_leaving_atom": 109}, {"atoms": "Si2–F4", "group": "F", "length_ang": 1.624, "bond_order": 0.62, "charge": -0.59, "hydrogen_bonds_accepted": 0, "angle_from_the_leaving_atom": 110}], "highest_filled_eV": -11.272, "lowest_empty_eV": 0.721}, "etchant_with_its_waters": {"molecules": "H₃O⁺ + 3 H₂O", "highest_filled_eV": -12.24, "imaginary_modes_counted_as_real_per_cm": ["30i"]}}, "mechanism": "direct: no adduct of the new group was found to lie on the path", "lowest_path_found": [{"point": "the reactants' complex", "molecules": "Si₂CH₇O₂F + H₃O⁺ + 3 H₂O", "free_energy_at_25_C_kJ_per_mol": {"ωB97M-V": 32.2, "PBE0-D3(BJ)": 25.3, "r²SCAN-D4": 25.7, "LC-ωPBE-D3(BJ)": 33.7, "CCSD(T)": 34.9, "ωB97M-V in C-PCM": 36.7}, "energy_without_thermal_terms_by_ωB97M-V_kJ_per_mol": -39.1, "centre": "Si2", "centre's_charge": 1.92, "centre's_neighbours": [{"atoms": "Si2–C5", "group": "CH₂(Si), which leaves", "length_ang": 1.833, "bond_order": 0.8, "charge": -1.15}, {"atoms": "Si2–O1", "group": "OH", "length_ang": 1.626, "bond_order": 0.78, "charge": -0.89, "hydrogen_bonds_accepted": 1, "angle_from_the_leaving_atom": 111}, {"atoms": "Si2–O3", "group": "OH", "length_ang": 1.648, "bond_order": 0.72, "charge": -0.88, "hydrogen_bonds_accepted": 1, "angle_from_the_leaving_atom": 115}, {"atoms": "Si2–F4", "group": "F", "length_ang": 1.621, "bond_order": 0.63, "charge": -0.58, "hydrogen_bonds_accepted": 0, "angle_from_the_leaving_atom": 109}]}, {"point": "saddle 1", "what": "Between the two ends of its descents, H24 moves from O9 to C5.", "unstable_mode_per_cm": "1012i", "that_mode_mostly_changes": ["O9–H24", "C5–H24"], "free_energy_at_25_C_kJ_per_mol": {"ωB97M-V": 172.2, "PBE0-D3(BJ)": 162.5, "r²SCAN-D4": 155.4, "LC-ωPBE-D3(BJ)": 172.5, "CCSD(T)": 178.1, "ωB97M-V in C-PCM": 169.7}, "energy_without_thermal_terms_by_ωB97M-V_kJ_per_mol": 110.9, "centre": "Si2", "centre's_charge": 1.98, "centre's_neighbours": [{"atoms": "Si2–C5", "group": "CH₃(Si), which leaves", "length_ang": 1.908, "bond_order": 0.55, "charge": -1.13}, {"atoms": "Si2–O1", "group": "OH", "length_ang": 1.608, "bond_order": 0.83, "charge": -0.92, "hydrogen_bonds_accepted": 0, "angle_from_the_leaving_atom": 113}, {"atoms": "Si2–O3", "group": "OH", "length_ang": 1.605, "bond_order": 0.83, "charge": -0.92, "hydrogen_bonds_accepted": 0, "angle_from_the_leaving_atom": 111}, {"atoms": "Si2–F4", "group": "F", "length_ang": 1.606, "bond_order": 0.63, "charge": -0.58, "hydrogen_bonds_accepted": 0, "angle_from_the_leaving_atom": 103}], "other_changing_bonds": [{"atoms": "C5–H24", "length_ang": 1.309, "bond_order": 0.49}, {"atoms": "O9–H24", "length_ang": 1.366, "bond_order": 0.29}]}, {"point": "intermediate 1", "what": "an intermediate with the bond whole", "molecules": "Si₂CH₈O₂F⁺ + 4 H₂O", "free_energy_at_25_C_kJ_per_mol": {"ωB97M-V": 162.4, "PBE0-D3(BJ)": 156.8, "r²SCAN-D4": 149.6, "LC-ωPBE-D3(BJ)": 168.5, "CCSD(T)": 166.4, "ωB97M-V in C-PCM": 157.9}, "energy_without_thermal_terms_by_ωB97M-V_kJ_per_mol": 93.7, "centre": "Si2", "centre's_charge": 2.0, "centre's_neighbours": [{"atoms": "Si2–C5", "group": "CH₃(Si), which leaves", "length_ang": 1.965, "bond_order": 0.46, "charge": -1.05}, {"atoms": "Si2–O1", "group": "OH", "length_ang": 1.598, "bond_order": 0.85, "charge": -0.92, "hydrogen_bonds_accepted": 0, "angle_from_the_leaving_atom": 108}, {"atoms": "Si2–O3", "group": "OH", "length_ang": 1.594, "bond_order": 0.87, "charge": -0.93, "hydrogen_bonds_accepted": 0, "angle_from_the_leaving_atom": 109}, {"atoms": "Si2–F4", "group": "F", "length_ang": 1.596, "bond_order": 0.65, "charge": -0.57, "hydrogen_bonds_accepted": 0, "angle_from_the_leaving_atom": 102}]}, {"point": "held point 1", "what": "No lower saddle was found for this part, in which Si2–O9 forms, Si2–C5 breaks and H24 moves from O9 to O10. In its place this is the structure relaxed with Si2–O9 held apart, from which DFT falls to the bonded side when it's let go.", "force_left_on_that_bond_eV_per_ang": 0.02, "free_energy_at_25_C_kJ_per_mol": {"ωB97M-V": 170.5, "PBE0-D3(BJ)": 169.2, "r²SCAN-D4": 160.5, "LC-ωPBE-D3(BJ)": 176.9, "CCSD(T)": 174.7, "ωB97M-V in C-PCM": 169.7}, "energy_without_thermal_terms_by_ωB97M-V_kJ_per_mol": 111.9, "centre": "Si2", "centre's_charge": 2.0, "centre's_neighbours": [{"atoms": "Si2–C5", "group": "CH₃(Si), which leaves", "length_ang": 1.984, "bond_order": 0.44, "charge": -1.04}, {"atoms": "Si2–O1", "group": "OH", "length_ang": 1.594, "bond_order": 0.86, "charge": -0.92, "hydrogen_bonds_accepted": 0, "angle_from_the_leaving_atom": 106}, {"atoms": "Si2–O3", "group": "OH", "length_ang": 1.592, "bond_order": 0.87, "charge": -0.93, "hydrogen_bonds_accepted": 0, "angle_from_the_leaving_atom": 107}, {"atoms": "Si2–F4", "group": "F", "length_ang": 1.599, "bond_order": 0.65, "charge": -0.57, "hydrogen_bonds_accepted": 0, "angle_from_the_leaving_atom": 100}, {"atoms": "Si2–O9", "group": "OH₂", "length_ang": 3.369, "bond_order": 0, "charge": -0.82, "hydrogen_bonds_accepted": 0, "angle_from_the_leaving_atom": 170}]}, {"point": "the products' complex", "molecules": "SiH₃O₃F + SiCH₆ + H₃O⁺ + 2 H₂O", "energy_without_thermal_terms_by_ωB97M-V_kJ_per_mol": -98.6, "centre": "Si2", "centre's_charge": 2.02, "centre's_neighbours": [{"atoms": "Si2–C5", "group": "CH₃(Si), which leaves", "length_ang": 4.111, "bond_order": 0, "charge": -0.88}, {"atoms": "Si2–O1", "group": "OH", "length_ang": 1.609, "bond_order": 0.8, "charge": -0.93, "hydrogen_bonds_accepted": 0}, {"atoms": "Si2–O3", "group": "OH", "length_ang": 1.624, "bond_order": 0.77, "charge": -0.91, "hydrogen_bonds_accepted": 0}, {"atoms": "Si2–F4", "group": "F", "length_ang": 1.603, "bond_order": 0.63, "charge": -0.59, "hydrogen_bonds_accepted": 0}, {"atoms": "Si2–O10", "group": "OH", "length_ang": 1.636, "bond_order": 0.72, "charge": -0.88, "hydrogen_bonds_accepted": 1}]}], "barrier": {"range_over_the_methods_kJ_per_mol": 17.6, "that_range_as_percent_of_ωB97M-V's_barrier": 10, "by_ωB97M-V_it_runs": "from the separate reactants to saddle 1", "its_parts_by_ωB97M-V_kJ_per_mol": {"energy_in_a_vacuum": 79.6, "the_continuum": 31.4, "zero_point_energy": 2.9, "thermal_enthalpy": -3.9, "minus_T_times_entropy": 62.3}, "the_same_rise_by_the_structures'_B3LYP-D4_kJ_per_mol": 169.4}, "rates": [{"celsius": 25, "barrier_by_ωB97M-V_kJ_per_mol": 172.2, "log10_of_the_rate_per_second_with_1_mol_per_L_of_etchant": {"ωB97M-V": -17.4, "PBE0-D3(BJ)": -16.9, "r²SCAN-D4": -15.3, "LC-ωPBE-D3(BJ)": -18.2, "ωB97M-V in C-PCM": -16.9}, "log10_of_the_dilute_rate_constant_from_the_separate_reactants_by_ωB97M-V_L_per_mol_s": -17.4}, {"celsius": 80, "barrier_by_ωB97M-V_kJ_per_mol": 183.4, "log10_of_the_rate_per_second_with_1_mol_per_L_of_etchant": {"ωB97M-V": -14.3, "PBE0-D3(BJ)": -13.6, "r²SCAN-D4": -12.3, "LC-ωPBE-D3(BJ)": -14.8, "CCSD(T)": -15.1, "ωB97M-V in C-PCM": -13.9}}, {"celsius": 160, "barrier_by_ωB97M-V_kJ_per_mol": 199.4, "log10_of_the_rate_per_second_with_1_mol_per_L_of_etchant": {"ωB97M-V": -11.1, "PBE0-D3(BJ)": -10.4, "r²SCAN-D4": -9.3, "LC-ωPBE-D3(BJ)": -11.3, "CCSD(T)": -11.8, "ωB97M-V in C-PCM": -10.8}}], "net_reaction": {"about": "That bond's reaction with the neutral reagent, between separate molecules in the continuum with no explicit water, each at 1 mol/L but for water, which is pure. Against eight measured equilibria, ωB97M-V's net reactions are 28 kJ/mol (109%) too favourable for the four in which HF replaces a borate's OH, and 6 (47%) off on average for the rest.", "smiles": "O + O[Si](O)(F)C[SiH3] >> C[SiH3] + O[Si](O)(O)F", "free_energy_at_25_C_kJ_per_mol": {"ωB97M-V": -90.7, "PBE0-D3(BJ)": -85.3, "r²SCAN-D4": -95.6, "LC-ωPBE-D3(BJ)": -84.2, "CCSD(T)": -92.0, "ωB97M-V in C-PCM": -96.8}, "energy_without_thermal_terms_by_ωB97M-V_kJ_per_mol": -76.7}, "other_saddles_or_held_points": {"about": "These are the structures' own B3LYP-D4 energies, with no thermal terms, above the reactants' complex. None is on the paths above.", "list": [{"between": ["the reactants' complex", "an adduct"], "is_a_saddle": true, "energy_kJ_per_mol": 42.9, "changing_bonds_ang": ["Si–O 2.36"]}, {"between": ["the products' complex", "an adduct"], "is_a_saddle": true, "energy_kJ_per_mol": 185.6, "changing_bonds_ang": ["Si–C 2.00", "C–H 1.21", "O–H 1.56", "O–H 1.56"]}, {"between": ["the reactants' complex", "the products' complex"], "is_a_saddle": true, "energy_kJ_per_mol": 188.1, "changing_bonds_ang": ["Si–C 2.00", "Si–O 1.92", "C–H 1.21", "O–H 1.56"]}]}, "starts_in_the_search": 8209, "series": ["Si–CH₂SiH₃, with OH or F on the centre, in which what changes is the number of F groups on the centre", "Si(OH)₂F–CH₂SiH₃ with each etchant"], "structures_ang": {"the separate cluster": ["O 1.239 -0.969 -1.337", "Si 0.697 -0.942 0.206", "O -0.572 -1.939 0.470", "F 1.916 -1.478 1.137", "C 0.239 0.766 0.675", "Si -1.131 1.597 -0.307", "H 1.563 -1.793 -1.733", "H -0.510 -2.887 0.274", "H -0.060 0.757 1.738", "H 1.142 1.397 0.601", "H -0.752 1.716 -1.737", "H -1.381 2.959 0.229", "H -2.391 0.817 -0.216"], "the reactants' complex": ["O -0.713 -1.314 0.168", "Si 0.028 -1.259 -1.278", "O 1.517 -0.595 -1.031", "F 0.289 -2.776 -1.787", "C -1.001 -0.380 -2.514", "Si -1.072 1.497 -2.412", "O 1.878 1.546 0.701", "O 0.442 0.770 2.646", "O -1.904 0.742 1.625", "O 0.684 -1.854 2.446", "H -0.212 -1.603 0.973", "H 2.158 -0.558 -1.759", "H -2.030 -0.776 -2.452", "H -0.622 -0.641 -3.519", "H -1.565 1.941 -1.085", "H -1.990 2.023 -3.454", "H 0.276 2.078 -2.631", "H -1.682 0.046 0.966", "H 2.818 1.644 0.918", "H 1.828 0.803 0.054", "H 0.603 -0.222 2.693", "H 1.061 1.118 1.888", "H -2.115 1.532 1.101", "H -0.521 0.856 2.285", "H 0.264 -2.410 3.123", "H 1.582 -2.208 2.336"], "saddle 1": ["O -1.487 1.421 1.873", "Si -0.434 1.741 0.702", "O 1.084 1.391 1.091", "F -0.599 3.314 0.420", "C -0.923 0.962 -0.970", "Si -1.349 -0.326 -2.370", "O -1.443 -1.083 2.843", "O 2.053 -1.885 0.097", "O -0.532 -1.371 0.276", "O 2.868 0.641 -0.734", "H -1.508 0.529 2.312", "H 1.771 1.169 0.403", "H -1.891 1.493 -1.049", "H -0.141 1.480 -1.558", "H -0.165 -1.177 -2.589", "H -2.533 -1.095 -1.945", "H -1.641 0.509 -3.553", "H -0.833 -1.406 1.217", "H -0.839 -1.259 3.583", "H -2.288 -1.492 3.092", "H 2.244 -2.570 -0.562", "H 2.432 -1.055 -0.271", "H 0.447 -1.599 0.251", "H -0.734 -0.160 -0.324", "H 2.655 0.907 -1.644", "H 3.787 0.920 -0.591"], "intermediate 1": ["O 1.746 -0.994 -0.728", "Si 1.230 -1.367 0.737", "O -0.184 -2.079 0.924", "F 2.344 -2.282 1.422", "C 1.278 0.258 1.841", "Si 1.060 2.029 2.712", "O -1.802 -1.379 -2.930", "O -2.259 -1.040 -0.185", "O 0.212 0.375 -2.346", "O -0.882 1.361 -0.020", "H 1.186 -0.474 -1.387", "H -1.514 -2.260 -3.220", "H 1.014 -0.290 2.760", "H 2.345 0.433 1.628", "H -0.352 2.095 3.126", "H 1.417 3.022 1.684", "H 1.998 2.009 3.849", "H -2.503 -1.125 -3.552", "H 0.482 0.645 1.151", "H -2.192 -1.220 -1.150", "H -1.988 -0.098 -0.098", "H -1.033 -1.713 0.481", "H -0.498 -0.224 -2.689", "H 0.622 0.793 -3.119", "H -0.503 1.260 -0.923", "H -1.224 2.266 0.031"], "held point 1": ["O -0.121 -0.771 -0.730", "Si -0.919 -0.223 0.537", "O -0.254 0.878 1.475", "F -2.421 0.171 0.157", "C -1.268 -1.804 1.682", "Si -1.642 -3.362 2.864", "O 2.020 0.461 -1.559", "O 2.008 1.919 0.778", "O -0.883 2.511 -1.433", "O 1.098 2.171 -3.446", "H 0.720 -0.326 -1.076", "H -0.180 -1.930 1.810", "H -1.830 -1.143 2.364", "H -1.778 -2.291 0.834", "H -3.110 -3.476 2.901", "H -0.983 -4.506 2.210", "H -1.048 -3.010 4.165", "H 1.779 1.054 -2.316", "H 2.759 -0.089 -1.862", "H 2.193 1.432 -0.061", "H 0.645 1.302 1.246", "H 2.736 1.692 1.378", "H -1.721 2.176 -1.784", "H -0.247 2.403 -2.170", "H 1.626 2.956 -3.664", "H 0.822 1.804 -4.301"], "the products' complex": ["O -1.195 2.061 -1.404", "Si 0.189 2.538 -0.737", "O 0.140 2.978 0.825", "F 0.584 3.892 -1.499", "C 0.062 -0.592 1.924", "Si 1.786 -1.267 1.670", "O -1.152 -2.029 -1.151", "O 0.880 -1.048 -2.142", "O -2.623 -0.023 -0.422", "O 1.330 1.403 -1.032", "H -1.719 1.305 -1.036", "H 0.012 2.311 1.517", "H -0.611 -1.373 2.313", "H -0.351 -0.229 0.972", "H 2.703 -0.217 1.152", "H 1.781 -2.391 0.696", "H 2.354 -1.775 2.948", "H -0.924 -2.559 -0.367", "H 0.073 0.245 2.642", "H -1.752 -1.267 -0.839", "H -0.239 -1.606 -1.560", "H 1.661 -1.597 -1.960", "H -3.534 -0.055 -0.760", "H -2.703 0.038 0.545", "H 2.176 1.423 -0.556", "H 1.071 -0.165 -1.739"]}, "run_times": ["search by a learned potential (OrbMol-v2) plus a model of solvation (26 atoms): 776 s on 32 vCPUs (AMD EPYC).", "convergence of saddles, with the descents to their ends, by B3LYP-D4 in C-PCM water, in PySCF, 5 runs (26 atoms): 479 to 1,067 s each on 8 vCPUs (AMD EPYC).", "relaxation of the lowest candidates by B3LYP-D4 in C-PCM water, in PySCF, 3 runs (26 atoms): 366 to 544 s each on 8 vCPUs (AMD EPYC).", "vibrations by B3LYP-D4 in C-PCM water, in PySCF, 5 runs (26 atoms): 552 to 685 s each on 16 vCPUs (AMD EPYC, Intel Xeon).", "search by a learned potential (OrbMol-v2) plus a model of solvation, 2 runs (13 atoms): 39 to 310 s each on 16 vCPUs (AMD EPYC).", "relaxation of the lowest candidates by B3LYP-D4 in C-PCM water, in PySCF, 5 runs (3 to 13 atoms): 17 to 165 s each on 4 vCPUs (AMD EPYC, Intel Xeon).", "vibrations by B3LYP-D4 in C-PCM water, in PySCF, 5 runs (3 to 13 atoms): 7 to 311 s each on 4 vCPUs (AMD EPYC, Intel Xeon).", "search by a learned potential (OrbMol-v2) plus a model of solvation, 3 runs (3 to 8 atoms): 10 to 142 s each on 4 vCPUs (AMD EPYC, Intel Xeon).", "def2-TZVPD single points in PySCF, in four functionals in SMD water, and in ωB97M-V also in C-PCM and a vacuum, 10 runs (3 to 26 atoms): 18 to 794 s each on 4 vCPUs (AMD EPYC)."]}